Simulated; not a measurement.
{"material": "amorphous SiO₂/largely crystalline HfO₂ with an oxide layer of 75% Nb and 25% Lu", "family": "dipole layers between amorphous silica and largely crystalline hafnia", "design": {"dopant": "Lu", "codopant": "Nb", "share": 75}, "added_cations_1e14_per_cm2": {"Lu": 1.81, "Nb": 5.44}, "method": "Learned potentials made this structure. NEP89 quenched the two films, and PET-MAD relaxed them, and then, with every mass set to 25 u, melted the middle of the stack at 5000 K, held it at 3200 K for 4.5 ps, cooled it to 1400 K in 9 ps and then to 100 K, and relaxed it. r²SCAN at 500 eV (PAW, Γ point, dipole correction) then relaxed it for up to 12 steps, towards 0.12 eV/Å. Atoms tagged 0 stayed where the potentials put them, and those tagged 2 moved as one body. The undoped stacks' and crystalline oxides' values were calculated beforehand in the DFT code, with the same PAW files. A threshold shift is the vacuum step of a blank, which is the same stack with a layer of HfO₂, less this stack's.", "check_against_measurements": "This method missed its check: for six elements, differences between mean shifts were 0.32 V off, where 0.25 was allowed and predicting no change gives 0.44. That supports a large change's direction, and not its size. The other quantities are unchecked. No measured shift was compared for Lu. No measured shift was compared for Nb.", "limits": "There is no silicon channel, gate metal or fixed charge, and the layer was put at the interface by hand. The potentials have no explicit long-range electrostatics. PET-MAD's energies favour large dipoles more than r²SCAN's do, so it probably exaggerates differences between layers. The slab's free faces can set its gap. The melt's height is fixed by an assumed volume for each oxide, which the added thickness mostly repeats.", "note": "This is one small glass. Its step scatters from glass to glass by 0.6 to 1.2 V, depending on the layer, so only the mean of many is a prediction. A state's shares are as the DFT code divides it among the atoms, and another division would give other shares.", "zero_of_the_shifts": "The blank only adds HfO₂ to HfO₂, which should shift nothing, yet its vacuum step lies 0.26 ± 0.05 V from that of the stack with no layer, for an unknown cause. So the zero of these shifts is unsure by about that much, and those from the blank were mostly more negative than the measured ones. This layer's mean shift is negative from the blank and positive from the stack with no layer, so the calculation doesn't show which way it moves a threshold.", "threshold_shift_of_all_cells_V": {"mean": -0.07, "standard_error": 0.066, "cells": 128, "mean_from_the_stack_with_no_layer": 0.194}, "r2SCAN": {"vacuum_step_hafnia_less_silica_eV": -0.7, "slab_gap_eV": 3.385, "highest_filled_state_shares": {"O": 0.95, "Si": 0.0, "Hf": 0.05, "Nb": 0.0, "Lu": 0.0}, "lowest_empty_state_shares": {"O": 0.34, "Si": 0.0, "Hf": 0.04, "Nb": 0.61, "Lu": 0.02}, "threshold_shift_V": -0.074, "largest_force_left_eV_per_angstrom": 0.096, "dopants": {"Lu": {"effective_coordination_number": 4.68, "oxygen_bond_angstrom": 2.208, "share_of_its_oxygens_on_Si": 0.4, "share_of_its_oxygens_on_Hf": 0.5}, "Nb": {"effective_coordination_number": 4.68, "oxygen_bond_angstrom": 1.924, "share_of_its_oxygens_on_Si": 0.14, "share_of_its_oxygens_on_Hf": 0.76}}, "Si_O_Si_bridges": 44, "oxygens_on_one_Si": 8, "O_O_bonds": 0}, "structure_from_the_learned_potentials": {"cell_angstrom": [10.5, 10.5, 30.0], "elements": "O O O O O O Si O O O O Si O Si O O O O O O Si Si O O O Si O O Si Si O O Si O O O Si Si O O O Si O Si O Si O O O O O Si Si Si O O Si Si O Si O Si O Si O O O Si O O O Si O O O Hf O O O Hf Hf Hf O O O Hf Hf O O O O O O O O O O O Hf O O Hf O Hf O Hf O O Hf Hf O O Hf O O Hf Hf Hf O O O O O Hf Hf Hf O O O O O O Hf O O O Hf Hf O O Hf Hf O O O O O O Nb O Nb O Nb O O O O O Lu Nb Nb O O Nb O O O O O Lu", "tags": "10001101011011010100010001101011110100110100101110011000110110110010001012112222121121221212222111111221211221212112211222212111121221121112221211111111111111111111111111", "positions_angstrom": [[10.149, 8.737, 12.893], [0.661, 9.747, 8.381], [6.392, 0.08, 6.116], [7.056, 6.276, 8.006], [9.271, 1.036, 11.955], [6.62, 4.477, 9.988], [3.548, 4.322, 8.628], [1.361, 0.407, 12.869], [1.014, 5.761, 5.758], [1.896, 9.41, 10.875], [5.936, 8.312, 13.356], [2.032, 4.522, 6.057], [4.562, 6.45, 12.05], [6.892, 9.262, 10.135], [0.21, 8.219, 6.263], [8.628, 2.084, 9.662], [8.786, 9.761, 7.106], [3.629, 5.299, 9.909], [6.623, 9.384, 8.53], [3.448, 2.837, 9.275], [7.683, 5.137, 8.937], [4.893, 8.033, 12.148], [4.848, 4.446, 7.659], [6.923, 8.059, 6.181], [3.56, 4.6, 5.405], [10.318, 6.133, 9.761], [6.965, 2.449, 11.679], [0.083, 6.417, 8.17], [1.537, 10.32, 9.61], [8.781, 2.547, 8.131], [5.611, 8.501, 10.77], [2.487, 4.754, 12.301], [2.731, 10.119, 12.108], [3.802, 0.81, 12.178], [0.452, 0.403, 6.003], [0.673, 2.874, 12.21], [10.4, 6.648, 6.56], [6.131, 1.59, 6.684], [0.612, 4.92, 10.509], [8.334, 8.706, 10.633], [1.228, 3.154, 5.608], [0.886, 4.482, 12.086], [7.602, 1.926, 7.243], [0.953, 1.858, 6.569], [0.024, 7.428, 10.7], [5.069, 4.354, 6.052], [8.747, 5.802, 9.928], [3.508, 8.766, 12.542], [9.848, 1.365, 15.018], [2.431, 1.623, 7.179], [10.278, 2.245, 7.623], [0.38, 1.347, 11.856], [8.004, 1.418, 10.998], [3.51, 1.493, 8.371], [5.62, 2.829, 5.732], [5.017, 1.381, 7.837], [10.162, 8.483, 14.515], [6.498, 3.978, 11.527], [8.871, 6.285, 6.073], [3.827, 5.13, 11.516], [0.792, 1.096, 10.297], [7.275, 6.494, 6.414], [4.875, 3.88, 11.884], [9.34, 7.958, 11.695], [2.263, 4.556, 7.669], [8.531, 4.134, 7.999], [6.946, 0.271, 10.675], [10.399, 9.663, 6.936], [6.222, 5.468, 5.66], [3.064, 0.186, 9.18], [3.897, 8.801, 15.09], [7.186, 9.444, 6.995], [9.718, 9.647, 19.263], [3.991, 10.223, 24.582], [1.989, 4.746, 19.66], [8.967, 8.134, 20.438], [9.228, 2.576, 22.581], [7.488, 7.782, 24.537], [7.493, 10.225, 24.585], [5.739, 3.824, 24.165], [3.821, 0.304, 18.929], [7.49, 1.165, 23.06], [7.199, 4.69, 17.404], [7.592, 1.372, 20.984], [3.989, 2.53, 24.532], [9.799, 2.69, 16.643], [3.994, 6.41, 23.059], [9.241, 0.046, 22.771], [0.542, 7.248, 20.644], [3.988, 4.973, 24.59], [1.869, 10.08, 19.761], [2.234, 2.57, 22.58], [0.494, 4.97, 24.595], [9.236, 7.824, 22.579], [5.743, 0.047, 22.768], [0.124, 4.535, 17.434], [4.268, 9.025, 19.94], [9.306, 4.292, 15.324], [0.47, 5.931, 18.905], [7.536, 6.59, 20.97], [9.597, 4.676, 19.913], [5.743, 9.075, 24.157], [5.736, 2.573, 22.577], [2.67, 7.862, 16.573], [7.489, 4.974, 24.594], [9.063, 2.809, 20.515], [4.081, 1.155, 20.858], [0.484, 2.528, 24.535], [9.238, 3.824, 24.169], [5.774, 7.798, 20.459], [5.742, 5.294, 22.775], [4.58, 3.846, 20.166], [7.49, 6.413, 23.065], [3.879, 6.629, 20.928], [5.57, 1.131, 18.726], [2.244, 9.072, 24.158], [0.494, 6.407, 23.062], [5.646, 5.207, 16.391], [0.654, 1.001, 17.252], [2.25, 7.819, 22.573], [7.483, 2.531, 24.538], [3.998, 7.78, 24.53], [9.242, 5.297, 22.782], [2.425, 8.179, 20.426], [3.99, 1.161, 23.057], [8.412, 5.624, 13.963], [9.052, 6.921, 18.845], [2.532, 7.112, 18.717], [0.202, 1.44, 20.833], [0.499, 7.778, 24.529], [8.983, 9.387, 15.118], [2.242, 5.292, 22.772], [9.241, 9.076, 24.162], [4.854, 3.665, 15.287], [6.749, 6.37, 15.095], [0.492, 10.219, 24.588], [7.667, 5.393, 19.195], [5.806, 2.159, 20.389], [7.236, 3.695, 20.119], [2.239, 0.044, 22.769], [0.49, 1.16, 23.062], [2.24, 3.823, 24.165], [8.438, 6.929, 12.501], [5.743, 7.822, 22.573], [7.942, 1.779, 16.631], [4.698, 7.036, 16.579], [6.553, 9.657, 15.968], [2.992, 9.613, 17.393], [3.216, 3.029, 16.324], [1.446, 3.353, 15.764], [7.946, 0.535, 15.297], [5.727, 6.289, 19.084], [5.618, 8.247, 15.237], [3.343, 1.569, 15.038], [7.195, 4.651, 12.773], [2.259, 5.977, 15.284], [9.551, 2.149, 18.687], [0.763, 6.888, 17.054], [4.87, 2.015, 13.518], [0.556, 5.48, 15.698], [0.302, 0.564, 19.124], [9.821, 6.93, 14.937], [6.735, 1.142, 14.068], [3.74, 5.213, 19.412], [1.111, 8.891, 15.181], [3.111, 1.98, 17.8], [0.036, 5.182, 13.247], [3.922, 4.616, 17.51], [7.242, 9.039, 20.225], [1.395, 0.508, 15.282]]}, "structure_after_r2SCAN": {"cell_angstrom": [10.5, 10.5, 30.0], "elements": "O O O O O O Si O O O O Si O Si O O O O O O Si Si O O O Si O O Si Si O O Si O O O Si Si O O O Si O Si O Si O O O O O Si Si Si O O Si Si O Si O Si O Si O O O Si O O O Si O O O Hf O O O Hf Hf Hf O O O Hf Hf O O O O O O O O O O O Hf O O Hf O Hf O Hf O O Hf Hf O O Hf O O Hf Hf Hf O O O O O Hf Hf Hf O O O O O O Hf O O O Hf Hf O O Hf Hf O O O O O O Nb O Nb O Nb O O O O O Lu Nb Nb O O Nb O O O O O Lu", "tags": "10001101011011010100010001101011110100110100101110011000110110110010001012112222121121221212222111111221211221212112211222212111121221121112221211111111111111111111111111", "positions_angstrom": [[10.045, 8.855, 12.748], [0.661, 9.747, 8.381], [6.392, 0.08, 6.116], [7.056, 6.276, 8.006], [9.26, 1.064, 11.942], [6.58, 4.491, 9.934], [3.548, 4.322, 8.628], [1.341, 0.43, 12.843], [1.014, 5.761, 5.758], [1.805, 9.417, 10.848], [5.85, 8.491, 13.277], [2.032, 4.522, 6.057], [4.582, 6.458, 12.045], [6.874, 9.267, 10.118], [0.21, 8.219, 6.263], [8.619, 2.049, 9.643], [8.786, 9.761, 7.106], [3.616, 5.336, 9.882], [6.623, 9.384, 8.53], [3.448, 2.837, 9.275], [7.683, 5.137, 8.937], [4.848, 8.062, 12.085], [4.848, 4.446, 7.659], [6.923, 8.059, 6.181], [3.56, 4.6, 5.405], [10.32, 6.116, 9.753], [6.963, 2.487, 11.612], [0.083, 6.417, 8.17], [1.521, 10.356, 9.598], [8.781, 2.547, 8.131], [5.59, 8.478, 10.706], [2.506, 4.755, 12.28], [2.657, 10.099, 12.08], [3.762, 0.759, 12.087], [0.452, 0.403, 6.003], [0.637, 2.915, 12.22], [10.4, 6.648, 6.56], [6.131, 1.59, 6.684], [0.625, 4.912, 10.496], [8.35, 8.718, 10.471], [1.228, 3.154, 5.608], [0.899, 4.513, 12.08], [7.602, 1.926, 7.243], [0.953, 1.858, 6.569], [0.022, 7.418, 10.671], [5.069, 4.354, 6.052], [8.754, 5.765, 9.937], [3.415, 8.709, 12.446], [9.676, 1.467, 14.904], [2.431, 1.623, 7.179], [10.278, 2.245, 7.623], [0.369, 1.382, 11.852], [7.991, 1.415, 10.99], [3.51, 1.493, 8.371], [5.62, 2.829, 5.732], [5.017, 1.381, 7.837], [10.011, 8.632, 14.364], [6.473, 3.997, 11.467], [8.871, 6.285, 6.073], [3.825, 5.162, 11.485], [0.799, 1.148, 10.287], [7.275, 6.494, 6.414], [4.846, 3.881, 11.792], [9.301, 7.995, 11.583], [2.263, 4.556, 7.669], [8.531, 4.134, 7.999], [6.933, 0.251, 10.726], [10.399, 9.663, 6.936], [6.222, 5.468, 5.66], [3.064, 0.186, 9.18], [3.758, 9.185, 14.959], [7.186, 9.444, 6.995], [9.468, 9.894, 19.019], [3.704, 10.53, 24.321], [1.736, 5.08, 19.426], [8.702, 8.385, 20.149], [8.94, 2.883, 22.32], [7.2, 8.09, 24.276], [7.206, 10.532, 24.324], [5.451, 4.131, 23.904], [3.549, 0.61, 18.703], [7.202, 1.472, 22.799], [6.95, 4.886, 17.197], [7.294, 1.646, 20.723], [3.701, 2.837, 24.271], [9.542, 2.867, 16.412], [3.706, 6.717, 22.798], [8.953, 0.353, 22.51], [0.278, 7.499, 20.35], [3.7, 5.28, 24.329], [1.61, 10.344, 19.552], [1.946, 2.877, 22.319], [0.206, 5.277, 24.334], [8.948, 8.131, 22.318], [5.455, 0.354, 22.507], [-0.034, 4.687, 17.168], [4.007, 9.31, 19.626], [9.103, 4.447, 15.112], [0.17, 6.127, 18.617], [7.253, 6.873, 20.71], [9.304, 4.914, 19.618], [5.455, 9.382, 23.896], [5.449, 2.88, 22.316], [2.437, 8.041, 16.365], [7.201, 5.282, 24.333], [8.763, 3.067, 20.266], [3.787, 1.45, 20.581], [0.196, 2.835, 24.274], [8.95, 4.132, 23.908], [5.502, 8.094, 20.193], [5.454, 5.601, 22.514], [4.309, 4.157, 19.937], [7.203, 6.72, 22.804], [3.612, 6.935, 20.676], [5.281, 1.452, 18.465], [1.957, 9.379, 23.897], [0.207, 6.714, 22.801], [5.418, 5.446, 16.186], [0.435, 1.298, 17.111], [1.962, 8.126, 22.312], [7.195, 2.838, 24.277], [3.71, 8.088, 24.269], [8.954, 5.604, 22.522], [2.145, 8.449, 20.159], [3.703, 1.468, 22.796], [8.173, 5.824, 13.921], [8.776, 7.164, 18.561], [2.369, 7.42, 18.439], [-0.066, 1.736, 20.611], [0.211, 8.085, 24.268], [8.805, 9.49, 14.961], [1.954, 5.599, 22.511], [8.954, 9.383, 23.902], [4.712, 3.916, 15.056], [6.569, 6.592, 14.961], [0.204, 10.526, 24.327], [7.381, 5.66, 18.962], [5.526, 2.465, 20.135], [6.948, 3.995, 19.931], [1.951, 0.351, 22.508], [0.202, 1.467, 22.801], [1.952, 4.13, 23.904], [8.342, 7.001, 12.367], [5.456, 8.129, 22.312], [7.706, 2.001, 16.401], [4.475, 7.292, 16.368], [6.43, 9.85, 15.94], [2.565, 9.943, 17.068], [3.06, 3.295, 16.048], [1.335, 3.643, 15.421], [7.816, 0.671, 15.14], [5.448, 6.564, 18.824], [5.439, 8.532, 15.139], [3.25, 1.775, 14.86], [7.106, 4.715, 12.71], [2.154, 6.249, 15.067], [9.245, 2.364, 18.469], [0.584, 7.043, 16.812], [4.764, 2.09, 13.347], [0.466, 5.608, 15.411], [0.033, 0.835, 18.927], [9.676, 7.072, 14.749], [6.601, 1.179, 13.881], [3.491, 5.52, 19.152], [0.961, 9.011, 15.018], [2.838, 2.238, 17.515], [0.098, 5.3, 13.22], [3.69, 4.866, 17.27], [6.982, 9.298, 19.913], [1.482, 0.554, 15.388]]}, "run_times": ["melt and quench of 2 cells with the learned potential PET-MAD, 64 runs (170 atoms): 2,197 to 5,024 s each on 4 vCPUs (AMD EPYC, Intel Xeon).", "r²SCAN relaxation, 128 runs (170 atoms): 110 to 1,292 s each on 16 vCPUs (AMD EPYC, Intel Xeon).", "HSE06 single point, 4 runs (170 atoms): 473 to 808 s each on 16 vCPUs (AMD EPYC, Intel Xeon)."]}